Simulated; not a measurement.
{"formula": "Y4ScTe5", "space_group": "I4/m", "property": "Bader charges", "method": {"name": "r²SCAN+rVV10, with Bader's analysis of the density", "program": "our DFT code", "known_error": "In our tests on over 100 crystals, our DFT code's and VASP's mean charges of an element differed by 0.01 e in the median, and by about 0.3 e at most, in perchlorates, where our DFT code's match a calculation with all the electrons."}, "notes": ["Sites are numbered by element in the order of the structure's list, and are given only where an element's atoms differ by 0.05 e or more.", "A Bader charge is not an oxidation state: in a salt it's usually smaller, and in an alloy it also counts how the atoms share the space.", "Our own script averages the atoms' charges, and gives any maximum of the density on a bond between two like atoms of a non-metal or metalloid to those atoms.", "Electrons between the atoms, as in an electride, count as an atom's unless the density has a maximum there.", "The values leave out spin–orbit coupling."], "structure": {"cell": {"a": 9.627, "c": 6.081}, "sites": [["Y", "8h", 0.1904, 0.4078, 0], ["Sc", "2a", 0, 0, 0], ["Te", "2b", 0, 0, 0.5], ["Te", "8h", 0.103, 0.7126, 0]], "relaxed_in": "r²SCAN+rVV10", "starting_structure": "a calculated one from the Alexandria database"}, "values": {"mean_charges_e": {"Y": 1.62, "Sc": 1.5, "Te": -1.6}, "charges_of_unlike_sites_e": {"Te1": -1.51, "Te2": -1.62}, "mean_basin_volumes_Å3": {"Y": 17.2, "Sc": 13.1, "Te": 40.0}}, "ground_state": {"method": "r²SCAN+rVV10", "program": "our DFT code", "energy_above_hull_meV_per_atom": 48, "magnetic_order": "none"}, "run_times": {"this_property": ["Our DFT code, r²SCAN+rVV10 single point with Bader charges (10 atoms, 320 k-points): 10 s on 16 vCPUs (AMD EPYC)."]}}